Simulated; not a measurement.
{"formula": "In2Te3", "space_group": "Imm2", "property": "Pockels effect", "method": {"name": "r²SCAN perturbation theory for χ⁽²⁾, the Raman tensors and the Born charges, and r²SCAN+rVV10 finite displacements for the vibrations at Γ, in a clamped cell at 0 K and at low optical frequency", "program": "The DFT code, with our own scripts for combining those by Veithen, Gonze and Ghosez's formula", "known_error": "The error of these figures isn't known, since our tests against measurement counted no such run."}, "notes": ["The values leave out spin–orbit coupling.", "The remaining notes are on the crystal's structure and ground state.", "Without spin–orbit coupling, a narrow gap in r²SCAN+rVV10 of a compound of Sb, Te, Hg or Tl can be too wide as well as too narrow."], "caution": "Some of these results are doubtful; see the notes after them.", "structure": {"cell": {"a": 4.377, "b": 13.178, "c": 6.247}, "sites": [["In", "4d", 0, 0.16, 0], ["Te", "2a", 0, 0, 0.2784], ["Te", "4d", 0, 0.3502, 0.2085]], "relaxed_in": "r²SCAN+rVV10", "starting_structure": "a calculated one from the Materials Project"}, "values": {"largest_r_pm_per_V": null, "largest_n3r_pm_per_V": null, "largest_n3r_over_the_permittivity_along_the_field_pm_per_V": null}, "ground_state": {"method": "r²SCAN+rVV10", "program": "dft", "energy_above_hull_meV_per_atom": 9, "magnetic_order": "none"}, "notes_on_the_results": {"notes": ["This run failed a check, so its figures are only in these notes, as calculated, and aren't given as values. In r²SCAN+rVV10 the least direct gap is only 0.61 eV, under our limit of 0.7 eV, below which a response of third order depends strongly on the gap, and may not be converged.", "The electrons' response keeps r²SCAN's own gap, which is about 0.6 eV on its k-mesh, though a mesh can miss the band edges. The cell is clamped, as above its acoustic resonances, so the part that a piezoelectric strain adds is left out.", "r in pm/V, with its electrons' and its ions' parts in brackets, and x, y and z along a, b and c: r₅₁ = +17.5 (+12.0, +5.55), r₁₃ = +13.9 (+12.0, +1.89), r₃₃ = +6.73 (+5.66, +1.07), r₄₂ = −3.51 (−3.78, +0.27), r₂₃ = −3.17 (−3.79, +0.62), and symmetry gives the rest.", "The largest coefficient for any polarisation of the light and direction of the field is 20.5 pm/V, for light polarised at θ = 49° from z and φ = 0° from x, and a field at θ = 58° from z and φ = 0° from x. The clamped permittivity along that field is 14.2.", "Of that coefficient, taken as positive, the electrons give +15.0 pm/V and the ions +5.48. The ions' largest parts come from the vibrations at 27 cm⁻¹ (+5.64 pm/V, with its kinetic energy 88% on Te and 12% on In) and 138 cm⁻¹ (−0.96 pm/V, with 51% on In and 49% on Te).", "The electrons' refractive index n at low frequency is 3.030 for light polarised along a, 3.033 along b and 3.040 along c. A field E changes the refractive index n by −n³rE/2.", "The product n³r reaches 571 pm/V, for about the same light and field as r.", "The ratio of n³r to the clamped permittivity along the field reaches 41.5 pm/V, for light polarised at θ = 51° from z and φ = 0° from x, and a field at θ = 42° from z and φ = 0° from x. There n is 3.034, the clamped permittivity is 13.3, and r is 19.7 pm/V, of which the electrons give +14.9 pm/V and the ions +4.80. The ions' largest parts come from the vibrations at 27 cm⁻¹ (+4.39 pm/V, with its kinetic energy 88% on Te and 12% on In) and 138 cm⁻¹ (−0.75 pm/V, with 51% on In and 49% on Te).", "The remaining notes are on the crystal's structure and ground state.", "The crystal lies 9 meV per atom above another structure of this formula, one from our own calculations in space group Cc."]}, "run_times": {"this_property": ["r²SCAN DFPT Raman tensors and χ⁽²⁾ with their ground state (5 atoms, 48 k-points, 384-point k-mesh for the density and further k-points of its own for the field's response): 6.5 min on 16 vCPUs (AMD EPYC).", "r²SCAN+rVV10 finite-difference Γ-point phonons with their ground state (5 atoms, 192 k-points): 40 s on 16 vCPUs (AMD EPYC).", "r²SCAN DFPT permittivity and Born charges with their ground state (5 atoms, 192 k-points, further k-points of its own for the field's response): 52 s on 16 vCPUs (AMD EPYC).", "Together these used 2.1 vCPU-hours."]}}